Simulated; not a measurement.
{"formula": "CuZn2AlSe4", "space_group": "I-42m", "property": "infrared spectrum", "method": {"name": "r²SCAN, from the harmonic vibrations at Γ and the Born charges", "program": "dft", "known_error": "In our tests of r²SCAN on 200 measured infrared and Raman lines of 41 crystals, half of the frequencies were within 1.6% and nine in ten within 7%, soft ones worst, but no intensity was compared with a measurement."}, "notes": ["By symmetry, the optical modes are 2A1 + 2B1, seen in Raman spectra alone; 4B2 + 6E, seen in both Raman and infrared spectra; and A2, seen in neither.", "The lines are at their harmonic, transverse frequencies. Stability away from Γ wasn't calculated. Only some are described one by one, mostly the strongest. Intensities are areas, averaged over directions and for a mole of the formula as it's written. A relative one has the largest as 100. Brackets give the direction of the field that is absorbed. Only the main shares of the kinetic energy are given. A line with no motion named may still stretch bonds.", "The remaining notes are on the crystal's structure and ground state.", "r²SCAN puts Cu's and Ag's filled d levels too high, so such a compound's gap is typically 0.6 to 1.1 eV too narrow, and can close."], "values": {"infrared_active_lines": 10, "strongest_line_cm-1": 350, "its_intensity_km_per_mol": 628, "total_intensity_km_per_mol": 1650, "highest_polar_longitudinal_frequency_cm-1": 370, "lines": [{"frequency_cm-1": 68, "symmetry": "E (⊥ c)", "relative_intensity": 0, "raman_active": true, "kinetic_energy": "Se 37%, Cu 35%, Zn 27%"}, {"frequency_cm-1": 105, "symmetry": "E (⊥ c)", "relative_intensity": 2, "raman_active": true, "kinetic_energy": "Se 48%, Zn 41%"}, {"frequency_cm-1": 162, "symmetry": "E (⊥ c)", "relative_intensity": 13, "raman_active": true, "kinetic_energy": "Cu 47%, Se 26%, Zn 25%", "motion": "stretches Cu–Se"}, {"frequency_cm-1": 204, "symmetry": "B2 (∥ c)", "relative_intensity": 44, "raman_active": true, "kinetic_energy": "Zn 68%, Se 31%"}, {"frequency_cm-1": 209, "symmetry": "E (⊥ c)", "relative_intensity": 56, "raman_active": true, "kinetic_energy": "Se 58%, Zn 42%"}, {"frequency_cm-1": 350, "symmetry": "E (⊥ c)", "relative_intensity": 100, "raman_active": true, "kinetic_energy": "Al 82%, Se 17%", "motion": "stretches Al–Se"}, {"frequency_cm-1": 350, "symmetry": "B2 (∥ c)", "relative_intensity": 46, "raman_active": true, "kinetic_energy": "Al 82%, Se 17%", "motion": "stretches Al–Se"}], "all_absorbing_lines_cm-1": [68, 94, 105, 162, 186, 204, 206, 209, 350, 350], "their_relative_intensities": [0, 0, 2, 13, 1, 44, 1, 56, 100, 46]}, "structure": {"cell": {"a": 5.631, "c": 11.186}, "sites": [["Cu", "2a", 0, 0, 0], ["Zn", "4d", 0, 0.5, 0.25], ["Al", "2b", 0, 0, 0.5], ["Se", "8i", 0.2486, 0.2486, 0.3782]], "relaxed_in": "r²SCAN", "starting_structure": "a calculated one, made by putting other elements into a structure from the Materials Project or the Crystallography Open Database and relaxing it with the learned potential PET-OMat"}, "ground_state": {"method": "r²SCAN", "program": "dft", "energy_above_hull_meV_per_atom": 0, "magnetic_order": "none"}, "notes_on_the_results": {"notes": ["The Born charges, as means over directions and each element's atoms, are 0.84 for Cu, 2.08 for Zn, 2.51 for Al and −1.88 for Se."]}, "run_times": {"this_property": ["r²SCAN DFPT Γ-point phonons, permittivity and Born charges with their ground state (8 atoms, 147 k-points, 256-point k-mesh for the field's response in a reduced basis): 3.4 min on 16 vCPUs (AMD EPYC).", "r²SCAN DFPT permittivity and Born charges with their ground state (8 atoms, 600 k-points, 600-point k-mesh for the field's response in a reduced basis): 9.9 min on 16 vCPUs (Intel Xeon).", "Together these used 3.6 vCPU-hours."]}}